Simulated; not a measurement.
{"formula": "LaLuO3", "space_group": "R-3c", "property": "refractive index and optical absorption", "method": {"name": "r²SCAN by independent particles, moved to HSE06's gap, without excitons, local fields, phonons or spin–orbit coupling", "program": "dft", "known_error": "In our tests on 54 crystals with direct gaps over 1.2 eV, it missed the refractive index measured below the gap by 3% on average, while Abbe numbers were about a quarter too high, and absorption near the edge was often only half the measured."}, "notes": ["r²SCAN misplaces the f levels of La, so the transitions from or to them are unreliable.", "r²SCAN puts lutetium's filled 4f level too high, so it may form the valence top here or mix into it, where a real crystal's doesn't.", "The remaining notes are on the crystal's structure and ground state.", "The gap in r²SCAN is typically 20 to 30% too narrow, by our tests."], "caution": "The crystal's structure or ground state is in some doubt; see the notes after the results.", "values": {"refractive_index_at_long_wavelengths": 2.01, "electronic_permittivity": 4.05, "refractive_index_at_589_nm": 2.05, "refractive_index_at_589_nm_by_polarisation": {"across c": 2.08, "along c": 1.98}, "birefringence_at_long_wavelengths": 0.1, "birefringence_at_589_nm": 0.106, "abbe_number": 42, "onset_of_direct_absorption_at_1_per_μm_eV": 5.89, "onset_above_band_gap_eV": 0.24, "onset_of_direct_absorption_at_10_per_μm_eV": 6.09, "direct_absorption_at_589_nm_per_μm": 0, "efficiency_of_an_ideal_solar_cell_0.5_μm_thick_by_direct_absorption_percent": 0.0}, "structure": {"cell": {"a": 5.962, "c": 14.367}, "sites": [["La", "6a", 0, 0, 0.25], ["Lu", "6b", 0, 0, 0], ["O", "18e", 0.3905, 0, 0.25]], "relaxed_in": "r²SCAN", "starting_structure": "a calculated one from the Open Quantum Materials Database"}, "ground_state": {"method": "r²SCAN", "program": "dft", "energy_above_hull_meV_per_atom": 45, "magnetic_order": "none"}, "notes_on_the_results": {"notes": ["Every transition is moved up by 1.30 eV, which makes the least direct gap 5.65 eV, as in HSE06. That is also its band gap.", "The transition across r²SCAN's least direct gap, at Γ, is forbidden or nearly so: its Kane energy 2|p|²/m is under 0.01 eV. The first transition at that point whose mean Kane energy is 1 eV or more lies 0.60 eV higher.", "The polarisations' onsets lie close together: their spread, from where one reaches 1 per μm to where all do, is 0.02 eV.", "Up to 13 eV, the mean ε₂, smoothed, has peaks of 3.5 at 6.9 eV, 7.0 at 8.8 eV and 6.7 at 9.8 eV.", "The onsets share the error of HSE06's gap. In our tests on crystals other than halides to which it gave 4 to 6 eV, HSE06 missed 14 measured band gaps by 0.4 eV on average, nearly always too narrow, and 28 edges of absorption by as much, either way.", "The remaining notes are on the crystal's structure and ground state.", "The crystal lies 45 meV per atom above another structure of this formula, one from the Materials Project in space group Pnma."]}, "run_times": {"this_property": ["HSE06 single point with band energies (10 atoms, 50 k-points, bands at 3 k-points): 11 s on 16 vCPUs (AMD EPYC).", "r²SCAN single point with independent-particle optics, 2 runs (10 atoms, 5×5×5 k-mesh): 11 s (1 k-point for the optics, 53 empty bands) and 2.2 min (66 empty bands) on 4 vCPUs (AMD EPYC).", "Together these used 13 vCPU-minutes."]}}